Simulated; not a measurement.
{"material": "Cu on ZnO(0001)", "family": "contacts to zinc oxide and gallium oxide", "design": {"semiconductor": "ZnO", "face": "(0001)", "contact": "Cu"}, "name": "Cu on ZnO(0001)", "semiconductor": "ZnO", "semiconductor_face": "(0001)", "contact": "Cu", "contact_structure": "fcc", "contact_space_group": "Fm-3m", "spin": "none, so any magnetic order is left out", "terminating_element": null, "segregated_element": null, "method": "Periodic cells of alternating semiconductor and contact, each with two interfaces and its own orientation of the contact, which takes the strain. The learned potential PET-MAD chose each cell's endings and arrangement. Our DFT code then relaxed all but the semiconductor's middle in r²SCAN (PAW, 480 eV). A barrier joins r²SCAN's Fermi level to the bulk's HSE06 band edges through the electrostatic potential in that middle, with spin–orbit coupling in the valence edge. It is the named face's, and the interface energy is the mean of that face's and the opposite one's. The interface energy is against the bulk semiconductor and the strained contact, whose strain energy is the learned potential's, at the chemical potentials given, and against the pure element for any added atoms. A relaxation has settled once its forces are under 0.12 eV/Å and the next step promises under 0.03 eV, or once they are under 0.35 eV/Å and two steps have gained under 0.03 eV.", "check_against_measurements": {"summary": "This method failed its comparison with measurements on such contacts. Against published electron barriers of 28 contacts on ZnO and β-Ga₂O₃, it was 0.57 eV off (root mean square), and 0.28 eV too low on average. The difference between two contacts was 0.75 eV off, which is worse than the 0.25 eV of predicting none, as it makes barriers vary with the metal far more than measured ones do. Compounds and interface energies are unchecked. That comparison came before the search was made to favour stoichiometric faces, and a rerun of most of its cases was still worse than predicting none. The calculated gaps of ZnO and β-Ga₂O₃ are only 2.50 and 4.19 eV, against a measured 3.35 (as quoted in Allen's thesis, University of Canterbury, 2008) and 4.88 (as quoted by Mock et al., Physical Review B 96, 245205, 2017), so hole barriers are probably too low. So these values are this method's, and aren't known to be a real contact's.", "properties": {}}, "notes": ["on this polar face the barrier is rough, as the potential's slope in the semiconductor's middle is followed in a straight line to the face", "every interface is clean and at 0 K; the search lets the outer 3 to 4 Å of each crystal mix, which for a reactive metal can take up most or all of the contact, as that may be only 11 Å thick", "the search is short and can miss the lowest arrangement, and the barriers have no image lowering or band bending", "the k-mesh is shifted to leave out the zone's centre, so states at a band's very edge aren't sampled; a negative barrier means that the Fermi level lies in the band, and its size is rough", "VASP supplied the band edges' small steps from the k-mesh to the true extrema, and the spin–orbit shift", "the search could add or remove outer atoms, so the element that meets the contact needn't be the one that usually ends this face"], "caution": "Some of these results are doubtful; see the notes after them.", "electron_barrier_eV": 0.14, "hole_barrier_eV": 2.36, "hse06_band_gap_eV": 2.5, "interface_energy_J_per_m2": 1.34, "values_are": "means over the cells", "cells_without_a_result": 0, "barrier_standard_error_eV": 0.19, "barrier_standard_error_is": "from the 0.27 eV by which such a contact's cells usually scatter", "chemical_potentials_against_the_elements_eV": {"Zn": -1.64, "O": -1.64, "Cu": 0.0}, "cells": [{"contact_face": "(111)", "contact_strains_percent": [-2.2, -2.2], "area_angstrom2": 63.6, "formula": "Cu79O60Zn56", "electron_barrier_eV": 0.04, "hole_barrier_eV": 2.46, "interface_energy_J_per_m2": 1.33, "rough_electron_barrier_at_the_opposite_face_eV": 0.52, "k_mesh": [4, 4, 1], "largest_force_eV_per_angstrom": 0.074, "relaxation_settled": true, "thickest_mixed_layer_angstrom": 0.0, "contact_atoms": 79, "contact_atoms_over_3.6_angstrom_from_the_semiconductors": 59, "structure_from_the_learned_potential": {"lattice_angstrom": [[-1.619, 8.415, 0.0], [-6.478, -5.61, 0.0], [-3.408, -1.987, 36.164]], "species": ["Cu", "Cu", "Cu", "Cu", "Cu", "Cu", "Cu", "Cu", "Cu", "Cu", "Cu", "Cu", "Cu", "Cu", "Cu", "Cu", "Cu", "Cu", "Cu", "O", "O", "O", "O", "O", "O", "O", "Zn", "Zn", "Zn", "Zn", "Zn", "Zn", "Zn", "O", "O", "O", "O", "O", "O", "O", "Zn", "Zn", "Zn", "Zn", "Zn", "Zn", "Zn", "O", "O", "O", "O", "O", "O", "O", "Zn", "Zn", "Zn", "Zn", "Zn", "Zn", "Zn", "O", "O", "O", "O", "O", "O", "O", "Zn", "Zn", "Zn", "Zn", "Zn", "Zn", "Zn", "O", "O", "O", "O", "O", "O", "O", "Zn", "Zn", "Zn", "Zn", "Zn", "Zn", "Zn", "O", "O", "O", "O", "O", "O", "O", "Zn", "Zn", "Zn", "Zn", "Zn", "Zn", "Zn", "O", "O", "O", "O", "O", "O", "O", "Zn", "Zn", "Zn", "Zn", "Zn", "Zn", "Zn", "O", "O", "O", "O", "O", "O", "O", "Zn", "Zn", "Zn", "Zn", "Zn", "Zn", "Zn", "O", "O", "O", "O", "Cu", "Cu", "Cu", "Cu", "Cu", "Cu", "Cu", "Cu", "Cu", "Cu", "Cu", "Cu", "Cu", "Cu", "Cu", "Cu", "Cu", "Cu", "Cu", "Cu", "Cu", "Cu", "Cu", "Cu", "Cu", "Cu", "Cu", "Cu", "Cu", "Cu", "Cu", "Cu", "Cu", "Cu", "Cu", "Cu", "Cu", "Cu", "Cu", "Cu", "Cu", "Cu", "Cu", "Cu", "Cu", "Cu", "Cu", "Cu", "Cu", "Cu", "Cu", "Cu", "Cu", "Cu", "Cu", "Cu", "Cu", "Cu", "Cu", "Cu"], "cartesian_positions_angstrom": [[-1.815, 2.665, -14.654], [-2.565, 0.343, -14.604], [-2.579, 6.902, -14.556], [-5.868, -2.437, -14.575], [-5.013, -0.132, -14.577], [-5.836, 4.105, -14.538], [-4.205, 2.183, -14.573], [-3.421, 4.529, -14.525], [-3.396, -1.985, -14.512], [-6.631, 1.746, -14.504], [-1.009, 4.999, -14.5], [-6.633, -4.76, -14.534], [-0.852, 3.299, -12.588], [-3.616, -0.408, -12.575], [-5.428, 2.764, -12.565], [-3.57, 5.981, -12.552], [-4.636, -2.843, -12.553], [-1.54, 7.864, -12.545], [-6.295, 0.198, -12.545], [-1.558, 2.847, -10.844], [-4.874, 2.802, -10.738], [-3.265, 0.001, -10.738], [-3.26, 5.623, -10.704], [-1.63, 8.376, -10.705], [-4.851, -2.82, -10.658], [-6.466, 0.007, -10.654], [-3.192, 1.903, -10.26], [-6.492, -3.772, -10.143], [-1.641, 4.687, -10.131], [-4.843, 4.646, -10.084], [-1.653, -0.915, -10.082], [-4.862, -0.949, -10.051], [-6.472, 1.873, -10.034], [-3.223, 1.879, -8.239], [-6.483, -3.745, -8.161], [-1.629, 4.678, -8.154], [-1.625, -0.925, -8.119], [-4.852, 4.666, -8.118], [-4.858, -0.936, -8.095], [-6.473, 1.872, -8.086], [-1.626, 2.802, -7.537], [-3.242, 0.036, -7.521], [-4.821, 2.789, -7.516], [-4.864, -2.822, -7.508], [-3.24, 5.616, -7.502], [-6.493, -0.012, -7.494], [-0.005, 0.01, -7.494], [-4.86, -2.807, -5.531], [-6.481, -0.002, -5.522], [-3.238, 0.01, -5.543], [-4.85, 2.802, -5.539], [-0.001, 0.004, -5.522], [-1.621, 2.806, -5.556], [-3.24, 5.612, -5.528], [-6.483, -3.734, -4.905], [-1.624, 4.67, -4.905], [-4.854, -0.935, -4.91], [-6.474, 1.871, -4.908], [-1.624, -0.933, -4.906], [-3.233, 1.872, -4.902], [-4.86, 4.671, -4.908], [-6.478, -3.74, -2.929], [-1.619, 4.675, -2.929], [-4.858, -0.935, -2.929], [-6.478, 1.87, -2.929], [-1.619, -0.935, -2.929], [-3.239, 1.87, -2.929], [-4.858, 4.675, -2.929], [-4.858, -2.805, -2.296], [-6.478, 0.0, -2.296], [-3.239, 0.0, -2.296], [-4.858, 2.805, -2.296], [0.0, 0.0, -2.296], [-1.619, 2.805, -2.296], [-3.239, 5.61, -2.296], [-4.858, -2.805, -0.316], [-6.478, 0.0, -0.316], [-3.239, 0.0, -0.316], [-4.858, 2.805, -0.316], [0.0, 0.0, -0.316], [-1.619, 2.805, -0.316], [-3.239, 5.61, -0.316], [-6.478, -3.74, 0.316], [-1.619, 4.675, 0.316], [-4.858, -0.935, 0.316], [-6.478, 1.87, 0.316], [-1.619, -0.935, 0.316], [-3.239, 1.87, 0.316], [-4.858, 4.675, 0.316], [-6.478, -3.74, 2.296], [-1.619, 4.675, 2.296], [-4.858, -0.935, 2.296], [-6.478, 1.87, 2.296], [-1.619, -0.935, 2.296], [-3.239, 1.87, 2.296], [-4.858, 4.675, 2.296], [-4.858, -2.805, 2.929], [-6.478, 0.0, 2.929], [-3.239, 0.0, 2.929], [-4.858, 2.805, 2.929], [0.0, 0.0, 2.929], [-1.619, 2.805, 2.929], [-3.239, 5.61, 2.929], [-4.858, -2.765, 4.921], [-6.492, 0.017, 4.929], [-3.225, -0.008, 4.908], [-4.883, 2.802, 4.919], [-0.008, 0.006, 4.915], [-1.612, 2.777, 4.902], [-3.216, 5.59, 4.918], [-6.46, -3.739, 5.527], [-1.601, 4.63, 5.517], [-4.858, -0.889, 5.542], [-6.506, 1.881, 5.569], [-1.615, -0.95, 5.512], [-3.248, 1.866, 5.497], [-4.866, 4.681, 5.489], [-3.265, 1.863, 7.467], [-4.853, 4.714, 7.481], [-1.605, 4.513, 7.516], [-4.851, -0.763, 7.535], [-1.616, -1.03, 7.506], [-6.405, -3.713, 7.51], [-6.563, 1.936, 7.573], [-3.144, 0.035, 8.166], [-3.173, 5.522, 7.984], [-1.617, 2.641, 8.15], [-4.826, -2.695, 8.046], [-6.538, 0.026, 8.155], [-4.887, 2.824, 8.06], [-0.096, 0.043, 8.22], [-1.56, 0.798, 9.552], [-4.668, -2.233, 9.915], [-4.436, 3.012, 9.931], [-7.515, 0.265, 9.846], [-2.473, -0.243, 11.079], [-4.85, 5.83, 11.139], [-2.503, 6.291, 11.083], [-4.899, -0.712, 11.124], [-4.12, 1.567, 11.169], [-1.675, 2.094, 11.11], [-3.273, 3.969, 11.15], [-7.354, -1.225, 11.126], [-8.177, 3.021, 11.167], [-5.762, -3.086, 11.223], [-5.794, 3.494, 11.208], [-6.514, 1.175, 11.23], [-3.82, 6.763, 13.163], [-3.838, 0.213, 13.183], [-2.225, 4.891, 13.216], [-7.101, -2.585, 13.206], [-3.023, 2.556, 13.24], [-4.644, 4.437, 13.262], [-7.086, 3.945, 13.246], [-6.251, -0.262, 13.252], [-1.425, 0.683, 13.255], [-4.648, -2.131, 13.289], [-5.46, 2.08, 13.276], [-7.888, 1.628, 13.255], [-2.77, 1.154, 15.318], [-3.566, 5.374, 15.319], [-4.38, 3.026, 15.328], [-5.184, 0.68, 15.334], [-6.006, -1.659, 15.328], [-3.559, -1.18, 15.3], [-6.0, 4.888, 15.346], [-6.812, 2.558, 15.354], [-7.619, 0.218, 15.312], [-1.952, 3.494, 15.321], [-6.813, -3.986, 15.326], [-2.762, 7.699, 15.321], [-4.114, 1.625, 17.417], [-4.916, 5.835, 17.416], [-5.729, 3.498, 17.432], [-6.542, 1.155, 17.419], [-7.353, -1.182, 17.406], [-4.918, -0.72, 17.401], [-5.731, -3.053, 17.428], [-8.162, 3.029, 17.436], [-2.488, 6.304, 17.417], [-3.304, 3.966, 17.405], [-1.686, 2.091, 17.41], [-2.489, -0.245, 17.408], [-5.468, 2.107, 19.508], [-4.636, -2.111, 19.504], [-7.08, 3.965, 19.534], [-7.892, 1.623, 19.526], [-2.232, 4.897, 19.498], [-6.276, -0.253, 19.483], [-7.084, -2.589, 19.501], [-1.416, 0.699, 19.526], [-3.837, 6.77, 19.518], [-4.642, 4.432, 19.528], [-3.042, 2.571, 19.496], [-3.836, 0.221, 19.483]]}, "structure_relaxed_in_r2scan": {"lattice_angstrom": [[-1.619, 8.415, 0.0], [-6.478, -5.61, 0.0], [-3.364, -2.005, 36.174]], "species": ["Cu", "Cu", "Cu", "Cu", "Cu", "Cu", "Cu", "Cu", "Cu", "Cu", "Cu", "Cu", "Cu", "Cu", "Cu", "Cu", "Cu", "Cu", "Cu", "O", "O", "O", "O", "O", "O", "O", "Zn", "Zn", "Zn", "Zn", "Zn", "Zn", "Zn", "O", "O", "O", "O", "O", "O", "O", "Zn", "Zn", "Zn", "Zn", "Zn", "Zn", "Zn", "O", "O", "O", "O", "O", "O", "O", "Zn", "Zn", "Zn", "Zn", "Zn", "Zn", "Zn", "O", "O", "O", "O", "O", "O", "O", "Zn", "Zn", "Zn", "Zn", "Zn", "Zn", "Zn", "O", "O", "O", "O", "O", "O", "O", "Zn", "Zn", "Zn", "Zn", "Zn", "Zn", "Zn", "O", "O", "O", "O", "O", "O", "O", "Zn", "Zn", "Zn", "Zn", "Zn", "Zn", "Zn", "O", "O", "O", "O", "O", "O", "O", "Zn", "Zn", "Zn", "Zn", "Zn", "Zn", "Zn", "O", "O", "O", "O", "O", "O", "O", "Zn", "Zn", "Zn", "Zn", "Zn", "Zn", "Zn", "O", "O", "O", "O", "Cu", "Cu", "Cu", "Cu", "Cu", "Cu", "Cu", "Cu", "Cu", "Cu", "Cu", "Cu", "Cu", "Cu", "Cu", "Cu", "Cu", "Cu", "Cu", "Cu", "Cu", "Cu", "Cu", "Cu", "Cu", "Cu", "Cu", "Cu", "Cu", "Cu", "Cu", "Cu", "Cu", "Cu", "Cu", "Cu", "Cu", "Cu", "Cu", "Cu", "Cu", "Cu", "Cu", "Cu", "Cu", "Cu", "Cu", "Cu", "Cu", "Cu", "Cu", "Cu", "Cu", "Cu", "Cu", "Cu", "Cu", "Cu", "Cu", "Cu"], "cartesian_positions_angstrom": [[-1.814, 2.664, -14.661], [-2.565, 0.343, -14.609], [-2.581, 6.903, -14.555], [-5.866, -2.436, -14.567], [-5.01, -0.13, -14.574], [-5.84, 4.103, -14.535], [-4.206, 2.185, -14.583], [-3.414, 4.523, -14.524], [-3.39, -1.991, -14.507], [-6.626, 1.748, -14.506], [-1.011, 5.001, -14.509], [-6.639, -4.759, -14.536], [-0.869, 3.316, -12.59], [-3.602, -0.429, -12.573], [-5.424, 2.764, -12.565], [-3.552, 5.964, -12.552], [-4.618, -2.861, -12.55], [-1.527, 7.874, -12.55], [-6.287, 0.197, -12.548], [-1.559, 2.846, -10.83], [-4.874, 2.801, -10.722], [-3.267, -0.001, -10.726], [-3.26, 5.621, -10.686], [-1.632, 8.374, -10.689], [-4.852, -2.824, -10.644], [-6.469, 0.007, -10.639], [-3.194, 1.901, -10.27], [-6.493, -3.773, -10.147], [-1.64, 4.686, -10.132], [-4.845, 4.647, -10.083], [-1.654, -0.916, -10.088], [-4.866, -0.95, -10.061], [-6.473, 1.873, -10.041], [-3.224, 1.878, -8.23], [-6.483, -3.745, -8.152], [-1.629, 4.677, -8.142], [-1.626, -0.928, -8.112], [-4.854, 4.666, -8.107], [-4.858, -0.938, -8.091], [-6.474, 1.872, -8.079], [-1.627, 2.801, -7.539], [-3.242, 0.035, -7.525], [-4.821, 2.788, -7.518], [-4.865, -2.82, -7.51], [-3.24, 5.615, -7.503], [-6.491, -0.012, -7.498], [-0.006, 0.009, -7.498], [-4.86, -2.808, -5.526], [-6.481, -0.004, -5.518], [-3.238, 0.009, -5.539], [-4.849, 2.8, -5.534], [-0.001, 0.003, -5.518], [-1.621, 2.804, -5.551], [-3.239, 5.611, -5.523], [-6.482, -3.735, -4.909], [-1.622, 4.67, -4.909], [-4.853, -0.935, -4.914], [-6.474, 1.871, -4.913], [-1.624, -0.932, -4.911], [-3.232, 1.871, -4.905], [-4.859, 4.67, -4.912], [-6.478, -3.74, -2.929], [-1.619, 4.675, -2.929], [-4.858, -0.935, -2.929], [-6.478, 1.87, -2.929], [-1.619, -0.935, -2.929], [-3.239, 1.87, -2.929], [-4.858, 4.675, -2.929], [-4.858, -2.805, -2.296], [-6.478, 0.0, -2.296], [-3.239, 0.0, -2.296], [-4.858, 2.805, -2.296], [0.0, 0.0, -2.296], [-1.619, 2.805, -2.296], [-3.239, 5.61, -2.296], [-4.858, -2.805, -0.316], [-6.478, 0.0, -0.316], [-3.239, 0.0, -0.316], [-4.858, 2.805, -0.316], [0.0, 0.0, -0.316], [-1.619, 2.805, -0.316], [-3.239, 5.61, -0.316], [-6.478, -3.74, 0.316], [-1.619, 4.675, 0.316], [-4.858, -0.935, 0.316], [-6.478, 1.87, 0.316], [-1.619, -0.935, 0.316], [-3.239, 1.87, 0.316], [-4.858, 4.675, 0.316], [-6.478, -3.74, 2.296], [-1.619, 4.675, 2.296], [-4.858, -0.935, 2.296], [-6.478, 1.87, 2.296], [-1.619, -0.935, 2.296], [-3.239, 1.87, 2.296], [-4.858, 4.675, 2.296], [-4.858, -2.805, 2.929], [-6.478, 0.0, 2.929], [-3.239, 0.0, 2.929], [-4.858, 2.805, 2.929], [0.0, 0.0, 2.929], [-1.619, 2.805, 2.929], [-3.239, 5.61, 2.929], [-4.85, -2.766, 4.915], [-6.49, 0.015, 4.922], [-3.219, -0.007, 4.897], [-4.874, 2.801, 4.915], [-0.007, 0.006, 4.906], [-1.609, 2.778, 4.89], [-3.21, 5.589, 4.904], [-6.459, -3.736, 5.533], [-1.603, 4.628, 5.538], [-4.851, -0.885, 5.551], [-6.503, 1.883, 5.572], [-1.612, -0.953, 5.528], [-3.236, 1.864, 5.516], [-4.852, 4.685, 5.507], [-3.244, 1.859, 7.476], [-4.828, 4.722, 7.487], [-1.604, 4.505, 7.52], [-4.835, -0.757, 7.532], [-1.608, -1.033, 7.507], [-6.395, -3.712, 7.503], [-6.557, 1.935, 7.566], [-3.132, 0.033, 8.211], [-3.154, 5.53, 8.076], [-1.599, 2.64, 8.214], [-4.814, -2.696, 8.043], [-6.528, 0.019, 8.151], [-4.874, 2.822, 8.051], [-0.084, 0.045, 8.227], [-1.52, 0.798, 9.555], [-4.699, -2.215, 9.898], [-4.465, 3.009, 9.924], [-7.522, 0.266, 9.823], [-2.502, -0.236, 11.074], [-4.879, 5.831, 11.134], [-2.531, 6.307, 11.044], [-4.922, -0.706, 11.117], [-4.135, 1.567, 11.158], [-1.706, 2.111, 11.102], [-3.303, 3.975, 11.145], [-7.368, -1.222, 11.103], [-8.202, 3.03, 11.153], [-5.777, -3.076, 11.218], [-5.815, 3.504, 11.208], [-6.542, 1.181, 11.22], [-3.84, 6.765, 13.157], [-3.862, 0.218, 13.185], [-2.241, 4.902, 13.19], [-7.123, -2.577, 13.206], [-3.049, 2.56, 13.234], [-4.664, 4.439, 13.256], [-7.109, 3.947, 13.242], [-6.275, -0.26, 13.242], [-1.451, 0.689, 13.236], [-4.669, -2.129, 13.269], [-5.483, 2.088, 13.266], [-7.91, 1.632, 13.237], [-2.776, 1.155, 15.316], [-3.574, 5.368, 15.324], [-4.389, 3.025, 15.332], [-5.194, 0.682, 15.337], [-6.016, -1.66, 15.328], [-3.567, -1.182, 15.296], [-6.008, 4.891, 15.345], [-6.82, 2.554, 15.36], [-7.63, 0.217, 15.311], [-1.965, 3.497, 15.323], [-6.82, -3.988, 15.322], [-2.768, 7.7, 15.312], [-4.104, 1.622, 17.418], [-4.908, 5.831, 17.421], [-5.721, 3.495, 17.435], [-6.534, 1.15, 17.423], [-7.345, -1.185, 17.411], [-4.907, -0.725, 17.401], [-5.722, -3.054, 17.43], [-8.158, 3.026, 17.439], [-2.482, 6.302, 17.418], [-3.297, 3.959, 17.416], [-1.68, 2.087, 17.414], [-2.48, -0.247, 17.406], [-5.449, 2.095, 19.505], [-4.614, -2.121, 19.505], [-7.059, 3.957, 19.532], [-7.871, 1.618, 19.528], [-2.208, 4.886, 19.499], [-6.256, -0.263, 19.487], [-7.065, -2.6, 19.506], [-1.395, 0.689, 19.532], [-3.814, 6.762, 19.522], [-4.622, 4.427, 19.533], [-3.022, 2.561, 19.507], [-3.814, 0.21, 19.487]]}}, {"contact_face": "(111)", "contact_strains_percent": [-3.2, -3.2], "area_angstrom2": 36.3, "formula": "Cu46O34Zn32", "electron_barrier_eV": 0.24, "hole_barrier_eV": 2.26, "interface_energy_J_per_m2": 1.35, "rough_electron_barrier_at_the_opposite_face_eV": 0.48, "k_mesh": [6, 6, 1], "largest_force_eV_per_angstrom": 0.079, "relaxation_settled": true, "thickest_mixed_layer_angstrom": 0.0, "contact_atoms": 46, "contact_atoms_over_3.6_angstrom_from_the_semiconductors": 32, "structure_from_the_learned_potential": {"lattice_angstrom": [[6.478, 0.0, 0.0], [-3.239, 5.61, 0.0], [-1.428, 2.133, 36.127]], "species": ["Cu", "Cu", "Cu", "Cu", "Cu", "Cu", "Cu", "Cu", "Cu", "Cu", "Cu", "O", "O", "O", "O", "Zn", "Zn", "Zn", "Zn", "O", "O", "O", "O", "Zn", "Zn", "Zn", "Zn", "O", "O", "O", "O", "Zn", "Zn", "Zn", "Zn", "O", "O", "O", "O", "Zn", "Zn", "Zn", "Zn", "O", "O", "O", "O", "Zn", "Zn", "Zn", "Zn", "O", "O", "O", "O", "Zn", "Zn", "Zn", "Zn", "O", "O", "O", "O", "Zn", "Zn", "Zn", "Zn", "O", "O", "O", "Zn", "Zn", "O", "Zn", "Zn", "O", "O", "Cu", "Cu", "Cu", "Cu", "Cu", "Cu", "Cu", "Cu", "Cu", "Cu", "Cu", "Cu", "Cu", "Cu", "Cu", "Cu", "Cu", "Cu", "Cu", "Cu", "Cu", "Cu", "Cu", "Cu", "Cu", "Cu", "Cu", "Cu", "Cu", "Cu", "Cu", "Cu", "Cu", "Cu", "Cu"], "cartesian_positions_angstrom": [[4.177, 1.075, -14.574], [0.469, 4.268, -14.568], [2.759, 5.06, -14.579], [-1.848, 3.504, -14.576], [1.851, 0.272, -14.551], [2.347, 2.662, -14.568], [0.005, 1.872, -14.532], [0.042, 5.616, -12.585], [4.998, 2.23, -12.565], [1.042, 2.966, -12.562], [0.397, 0.422, -12.562], [4.843, 2.752, -10.73], [1.579, 2.848, -10.73], [0.057, 0.016, -10.726], [0.003, 5.611, -10.695], [-1.602, 4.618, -10.138], [3.182, 1.887, -10.136], [1.664, 4.715, -10.133], [0.0, 1.872, -10.044], [-1.614, 4.66, -8.157], [3.223, 1.876, -8.156], [1.633, 4.688, -8.153], [0.001, 1.872, -8.098], [0.0, 5.611, -7.533], [-3.221, 5.598, -7.504], [4.839, 2.798, -7.504], [1.622, 2.825, -7.502], [0.004, -0.001, -5.531], [4.854, 2.804, -5.531], [0.0, 5.611, -5.55], [1.62, 2.81, -5.53], [1.617, 4.681, -4.905], [3.235, 1.866, -4.905], [-1.614, 4.674, -4.905], [-0.001, 1.87, -4.908], [1.619, 4.675, -2.929], [3.239, 1.87, -2.929], [-1.619, 4.675, -2.929], [0.0, 1.87, -2.929], [0.0, 0.0, -2.296], [4.858, 2.805, -2.296], [0.0, 5.61, -2.296], [1.619, 2.805, -2.296], [0.0, 0.0, -0.316], [4.858, 2.805, -0.316], [0.0, 5.61, -0.316], [1.619, 2.805, -0.316], [1.619, 4.675, 0.316], [3.239, 1.87, 0.316], [-1.619, 4.675, 0.316], [0.0, 1.87, 0.316], [1.619, 4.675, 2.296], [3.239, 1.87, 2.296], [-1.619, 4.675, 2.296], [0.0, 1.87, 2.296], [0.0, 0.0, 2.929], [4.858, 2.805, 2.929], [0.0, 5.61, 2.929], [1.619, 2.805, 2.929], [-0.001, -0.001, 4.903], [4.83, 2.789, 4.921], [-0.002, 5.642, 4.92], [1.646, 2.788, 4.92], [1.605, 4.667, 5.484], [3.237, 1.869, 5.644], [-1.61, 4.667, 5.486], [-0.001, 1.881, 5.484], [1.606, 4.668, 7.452], [-1.613, 4.666, 7.456], [-0.0, 1.875, 7.45], [3.234, -0.088, 8.196], [1.54, 2.847, 8.198], [3.239, 1.871, 7.73], [3.234, 5.605, 7.925], [-1.54, 2.846, 8.205], [-0.002, 3.73, 9.544], [3.237, 5.605, 9.851], [1.391, 3.449, 11.022], [-0.455, 5.085, 11.012], [5.032, 0.304, 11.058], [3.686, 4.202, 11.065], [5.529, 2.668, 11.021], [0.985, 1.084, 11.071], [3.235, 1.864, 11.038], [2.298, 4.531, 13.155], [3.687, 0.518, 13.11], [1.832, 2.14, 13.118], [-0.012, 3.735, 13.155], [4.163, 2.937, 13.115], [-1.855, 5.337, 13.158], [6.0, 1.336, 13.156], [0.905, 4.804, 15.248], [3.219, 5.605, 15.244], [4.602, 1.597, 15.228], [2.759, 3.196, 15.231], [2.297, 0.801, 15.23], [0.446, 2.4, 15.251], [-1.407, 3.999, 15.248], [1.826, 5.874, 17.346], [0.901, 1.063, 17.347], [5.528, 2.665, 17.342], [3.674, 4.268, 17.339], [3.213, 1.864, 17.346], [1.365, 3.468, 17.349], [-0.489, 5.073, 17.342], [5.984, 1.337, 19.453], [1.82, 2.133, 19.458], [-0.031, 3.739, 19.451], [-1.882, 5.334, 19.446], [4.139, 2.936, 19.443], [2.287, 4.539, 19.45], [3.67, 0.527, 19.45]]}, "structure_relaxed_in_r2scan": {"lattice_angstrom": [[6.478, 0.0, 0.0], [-3.239, 5.61, 0.0], [-1.399, 2.064, 36.164]], "species": ["Cu", "Cu", "Cu", "Cu", "Cu", "Cu", "Cu", "Cu", "Cu", "Cu", "Cu", "O", "O", "O", "O", "Zn", "Zn", "Zn", "Zn", "O", "O", "O", "O", "Zn", "Zn", "Zn", "Zn", "O", "O", "O", "O", "Zn", "Zn", "Zn", "Zn", "O", "O", "O", "O", "Zn", "Zn", "Zn", "Zn", "O", "O", "O", "O", "Zn", "Zn", "Zn", "Zn", "O", "O", "O", "O", "Zn", "Zn", "Zn", "Zn", "O", "O", "O", "O", "Zn", "Zn", "Zn", "Zn", "O", "O", "O", "Zn", "Zn", "O", "Zn", "Zn", "O", "O", "Cu", "Cu", "Cu", "Cu", "Cu", "Cu", "Cu", "Cu", "Cu", "Cu", "Cu", "Cu", "Cu", "Cu", "Cu", "Cu", "Cu", "Cu", "Cu", "Cu", "Cu", "Cu", "Cu", "Cu", "Cu", "Cu", "Cu", "Cu", "Cu", "Cu", "Cu", "Cu", "Cu", "Cu", "Cu"], "cartesian_positions_angstrom": [[4.171, 1.076, -14.57], [0.46, 4.266, -14.556], [2.751, 5.058, -14.578], [-1.856, 3.502, -14.562], [1.847, 0.275, -14.576], [2.336, 2.666, -14.592], [0.003, 1.869, -14.533], [-0.01, 5.629, -12.585], [5.026, 2.218, -12.556], [1.049, 2.961, -12.562], [0.428, 0.392, -12.565], [4.84, 2.746, -10.709], [1.58, 2.844, -10.711], [0.059, 0.01, -10.711], [0.003, 5.609, -10.681], [-1.601, 4.614, -10.137], [3.18, 1.885, -10.134], [1.663, 4.715, -10.138], [0.0, 1.867, -10.05], [-1.612, 4.657, -8.144], [3.222, 1.873, -8.142], [1.632, 4.686, -8.144], [0.001, 1.868, -8.091], [0.002, 5.608, -7.532], [-3.22, 5.596, -7.505], [4.841, 2.795, -7.505], [1.622, 2.824, -7.504], [0.003, -0.002, -5.526], [4.853, 2.803, -5.525], [-0.001, 5.61, -5.543], [1.618, 2.81, -5.525], [1.617, 4.681, -4.908], [3.233, 1.867, -4.909], [-1.616, 4.674, -4.909], [-0.002, 1.87, -4.911], [1.619, 4.675, -2.929], [3.239, 1.87, -2.929], [-1.619, 4.675, -2.929], [0.0, 1.87, -2.929], [0.0, 0.0, -2.296], [4.858, 2.805, -2.296], [0.0, 5.61, -2.296], [1.619, 2.805, -2.296], [0.0, 0.0, -0.316], [4.858, 2.805, -0.316], [0.0, 5.61, -0.316], [1.619, 2.805, -0.316], [1.619, 4.675, 0.316], [3.239, 1.87, 0.316], [-1.619, 4.675, 0.316], [0.0, 1.87, 0.316], [1.619, 4.675, 2.296], [3.239, 1.87, 2.296], [-1.619, 4.675, 2.296], [0.0, 1.87, 2.296], [0.0, 0.0, 2.929], [4.858, 2.805, 2.929], [0.0, 5.61, 2.929], [1.619, 2.805, 2.929], [-0.005, 0.002, 4.894], [4.828, 2.788, 4.907], [-0.003, 5.644, 4.906], [1.646, 2.788, 4.907], [1.602, 4.667, 5.491], [3.236, 1.871, 5.66], [-1.61, 4.669, 5.488], [-0.002, 1.887, 5.495], [1.601, 4.664, 7.449], [-1.612, 4.671, 7.444], [-0.001, 1.888, 7.456], [3.236, -0.084, 8.227], [1.545, 2.848, 8.235], [3.238, 1.87, 7.705], [3.232, 5.61, 7.916], [-1.55, 2.854, 8.225], [-0.021, 3.765, 9.529], [3.216, 5.597, 9.838], [1.387, 3.459, 11.001], [-0.467, 5.1, 11.008], [5.015, 0.322, 11.052], [3.679, 4.213, 11.044], [5.52, 2.68, 10.997], [0.964, 1.097, 11.048], [3.222, 1.879, 10.992], [2.295, 4.549, 13.141], [3.677, 0.532, 13.122], [1.828, 2.149, 13.109], [-0.016, 3.747, 13.117], [4.16, 2.951, 13.115], [-1.866, 5.35, 13.135], [5.997, 1.348, 13.14], [0.912, 4.799, 15.247], [3.225, 5.603, 15.252], [4.607, 1.598, 15.234], [2.764, 3.189, 15.22], [2.296, 0.805, 15.234], [0.444, 2.4, 15.25], [-1.398, 3.998, 15.248], [1.826, 5.86, 17.358], [0.903, 1.049, 17.364], [5.528, 2.653, 17.357], [3.675, 4.253, 17.345], [3.217, 1.849, 17.367], [1.371, 3.456, 17.349], [-0.488, 5.062, 17.346], [5.997, 1.323, 19.483], [1.838, 2.119, 19.48], [-0.013, 3.725, 19.452], [-1.867, 5.324, 19.47], [4.156, 2.925, 19.474], [2.304, 4.528, 19.474], [3.684, 0.513, 19.473]]}}], "notes_on_the_results": {"known_limit": "This design's search didn't favour stoichiometric faces.", "notes": ["the chemical potentials given are in the middle of the range that the two crystals allow; the search could add or remove atoms at those, as if from a reservoir, and the interface energy includes what that gained; had the two crystals been their only source, with pure elements left over, the same cells would give about 2.1 J/m², or less if those elements reacted in turn", "at electron barriers under 0.37 eV the Fermi level is inside r²SCAN's own conduction band, whose electrons may hold the barrier up"]}, "run_times": ["structure search with the learned potential PET-MAD, 2 runs (112 to 195 atoms): 719 to 1,109 s each on 16 vCPUs (AMD EPYC).", "r²SCAN relaxation in our DFT code, 2 runs (112 to 195 atoms): 61 to 184 s each on 16 vCPUs (AMD EPYC).", "r²SCAN single point in our DFT code (195 atoms): 3,004 s on 16 vCPUs (AMD EPYC).", "r²SCAN single point in our DFT code (112 atoms): 239 s on 16 vCPUs (AMD EPYC)."]}